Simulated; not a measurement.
{"formula": "Ca2LaSbO6", "space_group": "P2_1/c", "property": "Seebeck coefficient against doping and temperature", "of": {"carriers": "electrons"}, "method": {"name": "Boltzmann equation at a constant relaxation time, on HSE06's bands with spin–orbit coupling, as our own script fitted them to its levels and r²SCAN's", "program": "The DFT code and BoltzTraP2 26.3.1", "known_error": "In our only tests with gaps over 1 eV in r²SCAN, on three oxides and TiCoSb, whose gaps reach 2.2 eV, it fell short of all 14 measured coefficients, typically by a third. Our checks add no k-points between the lines that a note describes, so a value can occasionally be off by several times what they show, above all where many bands cross near an edge, as in a supercell."}, "notes": ["Each mass is that of one parabolic band with as many electrons and the same conductivity or Seebeck coefficient.", "The values without an axis are for grains of all orientations side by side. In so low a symmetry the axes are the conductivity's principal ones, which are found anew at each doping and temperature.", "While one sign of carrier conducts, the coefficient depends on how the relaxation time changes with energy, and not on its length. The second set of values has scattering in proportion to the density of states, which in doped crystals missed measurements by more, nearly always falling short, and sometimes had the wrong sign.", "Doping only moves the Fermi level in the static crystal's bands, which is crude at 10²¹ per cm³. Phonon drag and polarons are left out, and whether the crystal can be so doped or so heated isn't calculated.", "The remaining notes are on the crystal's structure and ground state.", "A real form can lie above another if it is made at high pressure or temperature. DFT can also misrank two forms, as r²SCAN puts rutile above anatase, and hcp Co above bcc.", "The gap in r²SCAN is typically 20 to 30% too narrow, by our tests."], "values": {"net_doping_per_cm3": [1e+18, 1e+19, 1e+20, 1e+21], "seebeck_coefficient_microvolt_per_K": {"300 K": [-467, -272, -114, -62], "600 K": [-591, -395, -219, -108], "900 K": [-678, -480, -293, -141]}, "seebeck_coefficient_with_scattering_by_density_of_states_microvolt_per_K": {"300 K": [-416, -222, -62, -13], "600 K": [-502, -306, -123, -30], "900 K": [-566, -369, -180, -56]}, "seebeck_coefficient_by_axis_microvolt_per_K": {"best conducting": {"300 K": [-470, -276, -116, -61], "600 K": [-591, -395, -217, -104], "900 K": [-674, -476, -288, -134]}, "second": {"300 K": [-464, -270, -111, -61], "600 K": [-586, -390, -215, -108], "900 K": [-675, -478, -291, -144]}, "third": {"300 K": [-465, -271, -115, -66], "600 K": [-595, -400, -225, -114], "900 K": [-686, -489, -302, -148]}}, "conductivity_over_relaxation_time_1e18_per_ohm_m_s": {"300 K": [0.035, 0.35, 3.4, 29], "600 K": [0.033, 0.33, 3.2, 28], "900 K": [0.03, 0.3, 3.0, 26]}, "conductivity_over_relaxation_time_by_axis_1e18_per_ohm_m_s": {"best conducting": {"300 K": [0.042, 0.42, 4.2, 35], "600 K": [0.041, 0.41, 4.0, 34], "900 K": [0.037, 0.37, 3.6, 31]}, "second": {"300 K": [0.036, 0.36, 3.4, 28], "600 K": [0.033, 0.33, 3.2, 27], "900 K": [0.03, 0.3, 2.9, 26]}, "third": {"300 K": [0.027, 0.27, 2.5, 24], "600 K": [0.025, 0.25, 2.5, 23], "900 K": [0.024, 0.24, 2.4, 22]}}, "fermi_level_above_the_conduction_band_bottom_eV": {"300 K": [-0.07, -0.01, 0.09, 0.29], "600 K": [-0.21, -0.09, 0.05, 0.27], "900 K": [-0.38, -0.2, -0.01, 0.24]}, "conductivity_mass_in_electron_masses": {"300 K": [0.8, 0.81, 0.84, 0.96], "600 K": [0.85, 0.85, 0.88, 1.0], "900 K": [0.93, 0.93, 0.95, 1.1]}, "seebeck_mass_in_electron_masses": {"300 K": [0.81, 0.82, 0.91, 2.1], "600 K": [1.1, 1.1, 1.2, 2.0], "900 K": [1.4, 1.4, 1.5, 1.9]}, "highest_power_factor_over_relaxation_time_1e10_W_per_m_K2_s": {"300 K": 11, "600 K": 33, "900 K": 53}, "doping_at_that_power_factor_per_cm3": {"300 K": 1e+21, "600 K": 1e+21, "900 K": 1e+21}, "seebeck_coefficient_at_that_power_factor_microvolt_per_K": {"300 K": -62, "600 K": -108, "900 K": -141}, "with_a_coefficient_of_at_least_100_microvolt_per_K": {"highest_power_factor_over_relaxation_time_1e10_W_per_m_K2_s": {"300 K": 4.6}, "doping_at_that_power_factor_per_cm3": {"300 K": 1e+20}, "seebeck_coefficient_at_that_power_factor_microvolt_per_K": {"300 K": -101}}, "gap_of_these_bands_eV": 5.34}, "structure": {"cell": {"a": 5.67, "b": 5.984, "c": 10.044, "beta": 124.73}, "sites": [["Ca", "4e", 0.2497, 0.0488, 0.737], ["La", "2a", 0, 0, 0], ["Sb", "2d", 0.5, 0, 0.5], ["O", "4e", 0.1551, 0.0756, 0.278], ["O", "4e", 0.2553, 0.6708, 0.046], ["O", "4e", 0.4191, 0.2249, 0.0838]], "relaxed_in": "r²SCAN", "starting_structure": "a calculated one from the Materials Project"}, "ground_state": {"method": "r²SCAN", "program": "dft", "energy_above_hull_meV_per_atom": 64, "magnetic_order": "none"}, "notes_on_the_results": {"notes": ["The bands are r²SCAN's, corrected by a fit to HSE06's own levels at 38 k-points. Near the edges the fit misses a point that is left out of it by about 5 meV, on average.", "The bands have a gap of 5.34 eV, against a gap of 4.29 eV in r²SCAN with spin–orbit coupling. HSE06 places f bands only roughly, so these results would be unreliable if the narrow f bands of La lay near a band edge, which this calculation doesn't tell.", "Within 0.3 eV of their bottom, the conduction bands have minima at Γ (one valley), at Γ (one valley, 0.13 eV higher) and at the zone-boundary point k = (0.5, 0.5, −0.5) (one valley, shared by 2 bands, 0.20 eV higher). Here k is in the reciprocal axes of the conventional cell. Valleys with a barrier of under 15 meV between them count as one. Where two bands cross, the interpolation can make the crossing look like a valley.", "The sums count the calculated bands' states within 1.2 eV of the band edges, with BoltzTraP2's limit on the Fermi function's argument (fd._FD_XMAX) set to 60. For the second set, our script finds the mean squared velocity at each energy in bins of 0.005 meV, on up to eight randomly shifted k-meshes.", "BoltzTraP2 interpolated the bands from 1,261 k-points that symmetry leaves distinct, and misses further points near the edges by about 1 meV. The crystal's lattice planes lie up to 8.3 Å apart, so each k-point near a band edge was put on a line of 16 across the zone, at right angles to those planes. As a check, the sums were repeated with lines of half as many, and with a Fourier series that is smoother from one line to the next, each time with other random shifts. That changes the given tables of Seebeck coefficients and conductivities by 1% or less, with a coefficient's size taken as at least 86 μV/K and at most 500.", "The highest power factor is sought among the dopings of 10¹⁷ to 10²¹ per cm³ that give the coefficient the carriers' own sign, and leave the Fermi level within 0.5 eV of the gap. At 300, 600 and 900 K it is still rising at one of those limits. At 300 K its coefficient is under 100 μV/K in size, so the carriers' own conduction of heat would leave a poor thermoelectric.", "The remaining notes are on the crystal's structure and ground state.", "The crystal lies 64 meV per atom above another structure of this formula, one from the Materials Project in space group Pc."]}, "run_times": {"this_property": ["r²SCAN+SOC single point with band energies, 19 runs (20 atoms, 36 k-points): from 18 s (bands at 8 k-points) to 7.5 min (bands at 81 k-points) on 16 vCPUs, summing to 26 min.", "Gaussian-process model of a hybrid's correction to the bands, 3 runs: 2 to 3 s each on 4 vCPUs (AMD EPYC), summing to 7 s.", "HSE06+SOC single point with band energies, 3 runs (20 atoms, 18 k-points, light settings): from 1.9 min to 2.2 min (both of those: bands at 9 k-points) on 32 vCPUs, summing to 6.2 min.", "BoltzTraP2, band interpolation and Boltzmann transport, 3 runs (20 atoms, 17 bands): from 44 s to 66 s (both of those: 1,261 irreducible k-points) on 4 vCPUs, summing to 2.8 min.", "BoltzTraP2, band interpolation and search for valleys (20 atoms, 17 bands, 213 irreducible k-points): 4 s on 4 vCPUs (Intel Xeon).", "Together these used 10 vCPU-hours."]}}